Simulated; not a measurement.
{"series": "Sn adatoms on bare faces of compounds and semiconductors", "what_changes": "the substrate", "about": "These values are gathered from the members' own records, and the series may have further members that aren't given here. A pair of members is compared in the methods that have both. The methods disagree on it if two put it in opposite orders, each by more than any stated margin, and it's otherwise too close to tell if one is within that margin. Signs are counted likewise. A percentage is null where the mean size is within the margin. Agreement between methods doesn't show that they're right.", "quantities": [{"quantity": "barrier for hopping, in the easiest direction, in eV", "methods_and_checks": ["Plane-wave PAW in the DFT code. Sites and paths were searched on a learned potential that was corrected to each member's first method, and were converged in every semilocal one, while any hybrid's values are single points. A barrier for hopping is the highest saddle on the lowest route that was found from the adatom's lowest site to a copy of it, less that site's energy. On flat faces, mostly of metals, r²SCAN+rVV10's barriers have a median error of 26% against 87 measurements, which misses our mark of 20%. Only 9 of them weren't on metals."], "members": [{"member": "bare AlN(10-10)", "note": "Its own record lists a doubt.", "r²SCAN+rVV10": 0.272, "rev-vdW-DF2": 0.245, "PBEsol": 0.317, "HSE06": 0.276}, {"member": "bare CoSi₂(111), ending in a Si–Co–Si trilayer", "r²SCAN+rVV10": 0.625, "rev-vdW-DF2": 0.594, "RPBE": 0.649}, {"member": "bare GaAs(110)", "r²SCAN+rVV10": 0.426, "rev-vdW-DF2": 0.363, "PBEsol": 0.485, "HSE06": 0.346}, {"member": "bare GaN(10-10)", "note": "Its own record lists a doubt.", "r²SCAN+rVV10": 0.418, "rev-vdW-DF2": 0.38, "PBEsol": 0.373, "HSE06": 0.548}, {"member": "bare InAs(110)", "note": "Its own record lists a doubt, and the adatom is only metastable on the surface. A rearranged structure has an adsorption energy of -2.93 eV in r²SCAN+rVV10.", "r²SCAN+rVV10": 0.43, "rev-vdW-DF2": 0.392, "PBEsol": 0.515, "HSE06": 0.378}, {"member": "bare MgO(100)", "note": "Its own record lists a doubt.", "r²SCAN+rVV10": 0.762, "rev-vdW-DF2": 0.579, "PBEsol": 0.561, "HSE06": 0.726}, {"member": "bare NiAl(110)", "r²SCAN+rVV10": 0.311, "rev-vdW-DF2": 0.263, "RPBE": 0.245}, {"member": "bare NiSi(010), in the setting Pnma, whose b is the shortest axis", "note": "Its own record lists a doubt.", "r²SCAN+rVV10": 0.724, "rev-vdW-DF2": 0.619, "RPBE": 0.589}, {"member": "bare RuAl(110)", "note": "Its own record lists a doubt.", "rev-vdW-DF2": 0.7, "r²SCAN+rVV10": 0.784, "RPBE": 0.636}, {"member": "bare TaC(100)", "r²SCAN+rVV10": 0.589, "rev-vdW-DF2": 0.551, "RPBE": 0.517}, {"member": "bare TiC(100)", "r²SCAN+rVV10": 0.072, "rev-vdW-DF2": 0.068, "RPBE": 0.08}, {"member": "bare TiN(100)", "note": "Its own record lists a doubt.", "r²SCAN+rVV10": 0.786, "rev-vdW-DF2": 0.658, "RPBE": 0.624}, {"member": "bare TiN(111), ending in Ti", "note": "Its own record lists a doubt.", "rev-vdW-DF2": 0.122, "r²SCAN+rVV10": 0.122, "RPBE": 0.104}, {"member": "bare WC(0001), ending in W", "r²SCAN+rVV10": 0.179, "rev-vdW-DF2": 0.26, "RPBE": 0.21}, {"member": "bare ZrN(100)", "note": "Its own record lists a doubt.", "r²SCAN+rVV10": 1.468, "rev-vdW-DF2": 1.229, "RPBE": 1.177}, {"member": "bare cubic TaN(100), distorted", "note": "Its own record lists a doubt.", "rev-vdW-DF2": 0.709, "RPBE": 0.637}, {"member": "bare monoclinic ZrO₂(-111)", "note": "Its own record lists a doubt.", "r²SCAN+rVV10": 0.617, "rev-vdW-DF2": 0.573, "PBEsol": 0.667, "HSE06": 0.578}, {"member": "bare tetragonal W₂N(001), of the β-Mo₂N type", "note": "Its own record lists a doubt.", "rev-vdW-DF2": 1.191, "r²SCAN+rVV10": 1.314, "RPBE": 1.151}, {"member": "bare wurtzite ZnO(10-10)", "note": "Its own record lists a doubt, and the adatom is only metastable on the surface. A rearranged structure has an adsorption energy of -3.00 eV in r²SCAN+rVV10.", "r²SCAN+rVV10": 0.244, "rev-vdW-DF2": 0.207, "PBEsol": 0.221, "HSE06": 0.425}, {"member": "bare α-Al₂O₃(0001)", "note": "Its own record lists a doubt.", "r²SCAN+rVV10": 0.373, "rev-vdW-DF2": 0.336, "PBEsol": 0.382, "HSE06": 0.308}, {"member": "bare β-Mo₂N(001)", "note": "Its own record lists a doubt.", "rev-vdW-DF2": 0.994, "r²SCAN+rVV10": 1.105, "RPBE": 0.916}, {"member": "bare β-Si₃N₄(0001)", "note": "Its own record lists a doubt.", "r²SCAN+rVV10": 0.732, "rev-vdW-DF2": 0.812, "PBEsol": 0.853, "HSE06": 0.959}, {"member": "bare θ-TaN(0001), ending in Ta", "note": "Its own record lists a doubt.", "rev-vdW-DF2": 0.18, "r²SCAN+rVV10": 0.187, "RPBE": 0.154}], "agreement": {"margin": 0.02, "all methods": {"on_each_member's_sign": {"agree": 23, "disagree": 0}, "on_each_pair's_order": {"agree": 216, "disagree": 14, "too_close_to_tell": 14}}, "r²SCAN+rVV10 against rev-vdW-DF2": {"on_each_member's_sign": {"agree": 22, "disagree": 0}, "on_each_pair's_order": {"agree": 214, "disagree": 5, "too_close_to_tell": 12}, "mean_difference": 0.0556, "mean_absolute_difference_as_percent_of_the_mean_size": 13.7, "mean_absolute_difference_in_changes_between_members_as_percent_of_their_mean_size": 22.0}, "RPBE against rev-vdW-DF2": {"on_each_member's_sign": {"agree": 14, "disagree": 0}, "on_each_pair's_order": {"agree": 83, "disagree": 2, "too_close_to_tell": 6}, "mean_difference": -0.0321, "mean_absolute_difference_as_percent_of_the_mean_size": 7.2, "mean_absolute_difference_in_changes_between_members_as_percent_of_their_mean_size": 8.7}, "PBEsol against rev-vdW-DF2": {"on_each_member's_sign": {"agree": 9, "disagree": 0}, "on_each_pair's_order": {"agree": 32, "disagree": 0, "too_close_to_tell": 4}, "mean_difference": 0.0541, "mean_absolute_difference_as_percent_of_the_mean_size": 13.8, "mean_absolute_difference_in_changes_between_members_as_percent_of_their_mean_size": 29.1}, "HSE06 against rev-vdW-DF2": {"on_each_member's_sign": {"agree": 9, "disagree": 0}, "on_each_pair's_order": {"agree": 29, "disagree": 4, "too_close_to_tell": 3}, "mean_difference": 0.073, "mean_absolute_difference_as_percent_of_the_mean_size": 19.9, "mean_absolute_difference_in_changes_between_members_as_percent_of_their_mean_size": 51.0}}}, {"quantity": "barrier for hopping, in any other direction, in eV", "methods_and_checks": ["Plane-wave PAW in the DFT code. Sites and paths were searched on a learned potential that was corrected to each member's first method, and were converged in every semilocal one, while any hybrid's values are single points. A barrier for hopping is the highest saddle on the lowest route that was found from the adatom's lowest site to a copy of it, less that site's energy. On flat faces, mostly of metals, r²SCAN+rVV10's barriers have a median error of 26% against 87 measurements, which misses our mark of 20%. Only 9 of them weren't on metals."], "members": [{"member": "bare AlN(10-10)", "note": "Its own record lists a doubt.", "r²SCAN+rVV10": 1.401, "rev-vdW-DF2": 1.422, "PBEsol": 1.558, "HSE06": 1.407}, {"member": "bare GaAs(110)", "r²SCAN+rVV10": 1.009, "rev-vdW-DF2": 0.936, "PBEsol": 0.958, "HSE06": 0.987}, {"member": "bare GaN(10-10)", "note": "Its own record lists a doubt.", "r²SCAN+rVV10": 1.4, "rev-vdW-DF2": 1.451, "PBEsol": 1.421, "HSE06": 1.576}, {"member": "bare InAs(110)", "note": "Its own record lists a doubt, and the adatom is only metastable on the surface. A rearranged structure has an adsorption energy of -2.93 eV in r²SCAN+rVV10.", "r²SCAN+rVV10": 0.885, "rev-vdW-DF2": 0.876, "PBEsol": 0.909, "HSE06": 0.811}, {"member": "bare NiAl(110)", "r²SCAN+rVV10": 0.556, "rev-vdW-DF2": 0.502, "RPBE": 0.456}, {"member": "bare NiSi(010), in the setting Pnma, whose b is the shortest axis", "note": "Its own record lists a doubt.", "r²SCAN+rVV10": 0.821, "rev-vdW-DF2": 0.673, "RPBE": 0.697}, {"member": "bare Si(100), with buckled dimers (p(2×2))", "note": "Its own record lists a doubt.", "r²SCAN+rVV10": 0.46, "PBEsol": 0.504, "HSE06": 0.5}, {"member": "bare cubic TaN(100), distorted", "note": "Its own record lists a doubt.", "rev-vdW-DF2": 0.726, "RPBE": 0.66}, {"member": "bare monoclinic ZrO₂(-111)", "note": "Its own record lists a doubt.", "r²SCAN+rVV10": 0.822, "rev-vdW-DF2": 0.797, "PBEsol": 0.914, "HSE06": 0.744}, {"member": "bare wurtzite ZnO(10-10)", "note": "Its own record lists a doubt, and the adatom is only metastable on the surface. A rearranged structure has an adsorption energy of -3.00 eV in r²SCAN+rVV10.", "r²SCAN+rVV10": 1.371, "rev-vdW-DF2": 1.5, "PBEsol": 1.477, "HSE06": 1.374}], "agreement": {"margin": 0.02, "all methods": {"on_each_member's_sign": {"agree": 10, "disagree": 0}, "on_each_pair's_order": {"agree": 30, "disagree": 4, "too_close_to_tell": 2}}, "rev-vdW-DF2 against r²SCAN+rVV10": {"on_each_member's_sign": {"agree": 8, "disagree": 0}, "on_each_pair's_order": {"agree": 24, "disagree": 2, "too_close_to_tell": 2}, "mean_difference": -0.0135, "mean_absolute_difference_as_percent_of_the_mean_size": 6.2, "mean_absolute_difference_in_changes_between_members_as_percent_of_their_mean_size": 26.5}, "PBEsol against r²SCAN+rVV10": {"on_each_member's_sign": {"agree": 7, "disagree": 0}, "on_each_pair's_order": {"agree": 18, "disagree": 1, "too_close_to_tell": 2}, "mean_difference": 0.0561, "mean_absolute_difference_as_percent_of_the_mean_size": 6.7, "mean_absolute_difference_in_changes_between_members_as_percent_of_their_mean_size": 19.3}, "HSE06 against r²SCAN+rVV10": {"on_each_member's_sign": {"agree": 7, "disagree": 0}, "on_each_pair's_order": {"agree": 20, "disagree": 0, "too_close_to_tell": 1}, "mean_difference": 0.00729, "mean_absolute_difference_as_percent_of_the_mean_size": 5.4, "mean_absolute_difference_in_changes_between_members_as_percent_of_their_mean_size": 22.8}, "RPBE against r²SCAN+rVV10": {"on_each_member's_sign": {"agree": 2, "disagree": 0}, "on_each_pair's_order": {"agree": 1, "disagree": 0}, "mean_difference": -0.112, "mean_absolute_difference_as_percent_of_the_mean_size": 16.3, "mean_absolute_difference_in_changes_between_members_as_percent_of_their_mean_size": 9.1}}}, {"quantity": "adsorption energy, in eV", "methods_and_checks": ["Plane-wave PAW in the DFT code. Sites and paths were searched on a learned potential that was corrected to each member's first method, and were converged in every semilocal one, while any hybrid's values are single points. An adsorption energy is from the clean slab and the free atom, and is negative where the atom binds. Against 26 measured adsorption energies of metal atoms, nearly all on metals, r²SCAN+rVV10's median error is 26% (0.53 eV; always guessing the measured median gives 15%), and it binds too strongly in 21. That misses our mark of 10%."], "members": [{"member": "bare AlN(10-10)", "note": "Its own record lists a doubt.", "r²SCAN+rVV10": -2.847, "rev-vdW-DF2": -2.845, "PBEsol": -3.002, "HSE06+D3(BJ)": -2.915}, {"member": "bare CoSi₂(111), ending in a Si–Co–Si trilayer", "r²SCAN+rVV10": -4.63, "rev-vdW-DF2": -4.367, "RPBE": -3.865}, {"member": "bare GaAs(110)", "r²SCAN+rVV10": -2.658, "rev-vdW-DF2": -2.68, "PBEsol": -2.89, "HSE06+D3(BJ)": -2.731}, {"member": "bare GaN(10-10)", "note": "Its own record lists a doubt.", "r²SCAN+rVV10": -2.839, "rev-vdW-DF2": -2.887, "PBEsol": -2.865, "HSE06+D3(BJ)": -2.943}, {"member": "bare Ge(100), with buckled dimers (p(2×2))", "note": "Its own record lists a doubt.", "r²SCAN+rVV10": -3.192, "rev-vdW-DF2": -3.128, "PBEsol": -3.343, "HSE06+D3(BJ)": -3.214}, {"member": "bare InAs(110)", "note": "Its own record lists a doubt, and the adatom is only metastable on the surface. A rearranged structure has an adsorption energy of -2.93 eV in r²SCAN+rVV10.", "r²SCAN+rVV10": -2.517, "rev-vdW-DF2": -2.578, "PBEsol": -2.745, "HSE06+D3(BJ)": -2.597}, {"member": "bare MgO(100)", "note": "Its own record lists a doubt.", "r²SCAN+rVV10": -1.517, "rev-vdW-DF2": -1.298, "PBEsol": -1.396, "HSE06+D3(BJ)": -1.568}, {"member": "bare NiAl(110)", "r²SCAN+rVV10": -3.871, "rev-vdW-DF2": -3.689, "RPBE": -3.128}, {"member": "bare NiSi(010), in the setting Pnma, whose b is the shortest axis", "note": "Its own record lists a doubt.", "r²SCAN+rVV10": -4.389, "rev-vdW-DF2": -4.188, "RPBE": -3.61}, {"member": "bare RuAl(110)", "note": "Its own record lists a doubt.", "rev-vdW-DF2": -4.464, "r²SCAN+rVV10": -4.647, "RPBE": -3.813}, {"member": "bare Si(100), with buckled dimers (p(2×2))", "note": "Its own record lists a doubt.", "r²SCAN+rVV10": -3.484, "rev-vdW-DF2": -3.315, "PBEsol": -3.552, "HSE06+D3(BJ)": -3.474}, {"member": "bare TaC(100)", "r²SCAN+rVV10": -3.617, "rev-vdW-DF2": -3.516, "RPBE": -2.804}, {"member": "bare TiC(100)", "r²SCAN+rVV10": -2.876, "rev-vdW-DF2": -2.897, "RPBE": -2.185}, {"member": "bare TiN(100)", "note": "Its own record lists a doubt.", "r²SCAN+rVV10": -3.006, "rev-vdW-DF2": -2.877, "RPBE": -2.103}, {"member": "bare TiN(111), ending in Ti", "note": "Its own record lists a doubt.", "rev-vdW-DF2": -4.423, "r²SCAN+rVV10": -4.528, "RPBE": -3.836}, {"member": "bare WC(0001), ending in W", "r²SCAN+rVV10": -4.196, "rev-vdW-DF2": -4.069, "RPBE": -3.413}, {"member": "bare ZrN(100)", "note": "Its own record lists a doubt.", "r²SCAN+rVV10": -3.886, "rev-vdW-DF2": -3.557, "RPBE": -2.87}, {"member": "bare cubic TaN(100), distorted", "note": "Its own record lists a doubt.", "rev-vdW-DF2": -3.408, "r²SCAN+rVV10": -3.552, "RPBE": -2.671}, {"member": "bare monoclinic ZrO₂(-111)", "note": "Its own record lists a doubt.", "r²SCAN+rVV10": -2.058, "rev-vdW-DF2": -2.015, "PBEsol": -2.199, "HSE06+D3(BJ)": -2.071}, {"member": "bare tetragonal W₂N(001), of the β-Mo₂N type", "note": "Its own record lists a doubt.", "rev-vdW-DF2": -4.65, "r²SCAN+rVV10": -4.942, "RPBE": -3.923}, {"member": "bare wurtzite ZnO(10-10)", "note": "Its own record lists a doubt, and the adatom is only metastable on the surface. A rearranged structure has an adsorption energy of -3.00 eV in r²SCAN+rVV10.", "r²SCAN+rVV10": -2.613, "rev-vdW-DF2": -2.737, "PBEsol": -2.672, "HSE06+D3(BJ)": -2.512}, {"member": "bare α-Al₂O₃(0001)", "note": "Its own record lists a doubt.", "r²SCAN+rVV10": -1.919, "rev-vdW-DF2": -1.99, "PBEsol": -2.025, "HSE06+D3(BJ)": -1.921}, {"member": "bare α-quartz SiO₂(0001), closed by siloxane bridges", "note": "Its own record lists a doubt.", "r²SCAN+rVV10": -0.372, "rev-vdW-DF2": -0.327, "PBEsol": -0.227, "HSE06+D3(BJ)": -0.456}, {"member": "bare β-Mo₂N(001)", "note": "Its own record lists a doubt.", "rev-vdW-DF2": -4.32, "r²SCAN+rVV10": -4.502, "RPBE": -3.516}, {"member": "bare β-Si₃N₄(0001)", "note": "Its own record lists a doubt.", "r²SCAN+rVV10": -4.007, "rev-vdW-DF2": -4.03, "PBEsol": -4.131, "HSE06+D3(BJ)": -4.137}, {"member": "bare θ-TaN(0001), ending in Ta", "note": "Its own record lists a doubt.", "rev-vdW-DF2": -4.514, "r²SCAN+rVV10": -4.743, "RPBE": -3.969}], "agreement": {"margin": 0.02, "all methods": {"on_each_member's_sign": {"agree": 26, "disagree": 0}, "on_each_pair's_order": {"agree": 312, "disagree": 10, "too_close_to_tell": 3}}, "rev-vdW-DF2 against r²SCAN+rVV10": {"on_each_member's_sign": {"agree": 26, "disagree": 0}, "on_each_pair's_order": {"agree": 317, "disagree": 2, "too_close_to_tell": 6}, "mean_difference": 0.101, "mean_absolute_difference_as_percent_of_the_mean_size": 3.9, "mean_absolute_difference_in_changes_between_members_as_percent_of_their_mean_size": 11.1}, "RPBE against r²SCAN+rVV10": {"on_each_member's_sign": {"agree": 14, "disagree": 0}, "on_each_pair's_order": {"agree": 85, "disagree": 4, "too_close_to_tell": 2}, "mean_difference": 0.834, "mean_absolute_difference_as_percent_of_the_mean_size": 20.4, "mean_absolute_difference_in_changes_between_members_as_percent_of_their_mean_size": 17.2}, "PBEsol against r²SCAN+rVV10": {"on_each_member's_sign": {"agree": 12, "disagree": 0}, "on_each_pair's_order": {"agree": 63, "disagree": 2, "too_close_to_tell": 1}, "mean_difference": -0.0853, "mean_absolute_difference_as_percent_of_the_mean_size": 5.2, "mean_absolute_difference_in_changes_between_members_as_percent_of_their_mean_size": 12.4}, "HSE06+D3(BJ) against r²SCAN+rVV10": {"on_each_member's_sign": {"agree": 12, "disagree": 0}, "on_each_pair's_order": {"agree": 64, "disagree": 1, "too_close_to_tell": 1}, "mean_difference": -0.043, "mean_absolute_difference_as_percent_of_the_mean_size": 2.5, "mean_absolute_difference_in_changes_between_members_as_percent_of_their_mean_size": 6.5}}}]}